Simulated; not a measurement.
{"material": "Pnma Co₂Si(001) on P6₃/mmc GaS(0001)", "family": "metals on semiconductors and insulators", "design": {"substrate": "GaS", "film": "Co2Si", "fit": 1}, "method": "One abrupt interface between two stoichiometric slabs in vacuum, at 0 K, with the film strained to the substrate. Indices are on the axes of each space group's standard setting. Each crystal was relaxed beforehand in r²SCAN+rVV10 in VASP. The learned potential PET-MAD ranked its faces and endings, and with D3 chose the arrangement, and but for magnetic metals and some other magnets set the film's thinning and inner displacements and each slab's far face, which DFT holds as they are. r²SCAN+rVV10 in our DFT code (PAW, 480 eV, dipole correction) relaxed up to 6 Å on each side of the interface, and the same atoms of each slab alone, for up to three pairs of endings. The values are those of the pair with the highest work of separation less the cost of its two cuts, which is the potential's less what the bare slabs gain in DFT. Band edges are those of the unstrained bulk crystals in HSE06, plus any spin–orbit shift from r²SCAN in VASP, lined up by the atoms' potentials in each slab's middle, and followed to the interface along any field there.", "check_against_measurements": {"summary": "The barriers were compared with published measurements on 249 pairs, whatever face was measured and with a pair's two barriers related by its measured gap, and were 0.45 eV off for electrons and 0.53 for holes (root mean square), with the largest misses on wide gaps. Their differences between two substrates under one metal beat predicting none, though for electrons only narrowly without the gaps of over 5 eV, but those between two metals on one substrate didn't: they were 0.44 eV off against 0.38, though 70% of those measured at 0.2 eV or more had the right sign. The works were compared with those of 62 pairs, mostly from liquid drops on ceramics or glass and then raised by 28% (the median by which the solid metals' calculated surface energies exceed their liquids' measured surface tensions), and were 0.76 J/m² too high on average, most of all on nitrides, SiC and diamond, and their differences were worse than predicting none (1.04 against 0.54 J/m²). The dipole is unchecked. Where two metals' barriers were calculated to differ by 0.65 eV or more, the measured difference was typically a third of that, so a ranking of metals is the calculation's, and may not hold in real contacts. The 25 electron barriers that were calculated at 0.6 eV or less, with 1.5 eV or more for holes, were 0.5 eV too low on average. About a fifth of the library was added after this comparison: most of its magnets, ordered alloys and semimetals, every crystal of over 24 atoms, and those with Pr, Nd or a noble gas. Eleven electron barriers with those metals, seven of them Cr's, were then 0.77 eV off, or 0.43 without Cr on BN, which was 2.2 eV too low. Three more were stopped unfinished.", "properties": {"electron barrier": {"bar": "missed, with an error in a change of substrate of 0.63 eV, against a bar of 0.40 and 1.31 for predicting no change", "least_change_taken_as_resolved": "0.65 eV"}, "hole barrier": {"bar": "missed, with an error in a change of substrate of 0.80 eV, against a bar of 0.40 and 1.71 for predicting no change", "least_change_taken_as_resolved": "0.8 eV"}}, "failed": {"a barrier's change between two metals on one substrate": "an error of 0.44 eV, against a bar of 0.40 and 0.38 for predicting no change", "work of separation": "an error in a change of 1.04 J/m², against a bar of 0.45 and 0.54 for predicting no change"}}, "known_limit": "Against measurements of liquid metals on crystals with a gap, this method's works of separation did worse than predicting no change. They are those of ideal, clean faces, and can be many times the measured ones, above all on diamond, SiC and nitrides.", "warnings": ["Co₂Si is taken to have no magnetic order, and so has no spin here, whether or not r²SCAN would give it a moment.", "Nothing tests how far the two crystals would react in time, or whether this interface could be grown. Other faces, endings or oxygen contents can give very different values."], "substrate": {"formula": "GaS", "space_group": "P6_3/mmc", "lattice_lengths_A": [3.578, 3.578, 15.471], "face": "(0001)", "cells_in_the_ending": 1, "outer_planes_before_relaxing": "S, Ga at 1.1 Å", "on_the_relaxed_bare_face": "each element's outermost atom lies at a depth of 0.0 Å for S and 1.1 Å for Ga", "hse06_gap_eV": 2.28, "r2scan_rvv10_gap_without_spin_orbit_coupling_eV": 1.82, "spin_orbit_coupling_included": true, "bare_ionisation_energy_eV": 6.06, "bare_electron_affinity_eV": 3.79}, "film": {"formula": "Co2Si", "space_group": "Pnma", "lattice_lengths_A": [4.798, 3.659, 6.982], "face": "(001)", "cells_in_the_ending": 1, "outer_planes_before_relaxing": "CoSi, Co at 1.1 Å, Co at 1.5 Å, CoSi at 2.4 Å", "on_the_relaxed_bare_face": "each element's outermost atom lies at a depth of 0.0 Å for Co and 0.2 Å for Si", "note": "The lattice lengths are the unstrained crystal's, and the bare levels the strained film's.", "bare_work_function_eV": 4.73}, "fit": "4 cells of Co₂Si(001) on 6 of GaS(0001), with [010] along [11-20], in 66.5 Å² and 168 atoms; the film is strained by −2.2% and −3.1% in the plane and +2.3% along its normal", "values": {"electron_barrier_eV": 0.65, "hole_barrier_eV": 1.63, "work_of_separation_J_per_m2": 0.62, "shortest_distance_across_A": 2.26, "interface_dipole_eV": 0.3}, "standard_errors": {}, "definitions": {"electron_barrier_eV": "The substrate's conduction edge less the Fermi level.", "hole_barrier_eV": "The Fermi level less the substrate's valence edge.", "work_of_separation_J_per_m2": "The energy to part the interface into two relaxed slabs, with the film still strained.", "shortest_distance_across_A": "The shortest distance between an atom of the substrate and one of the film.", "interface_dipole_eV": "How far joining raises the film's levels against the substrate's, from where a common vacuum level puts them."}, "search": ["the learned potential PET-MAD, with D3's dispersion, relaxed 32 placings, and has a work of separation of 0.83 J/m² for this one", "GaS ends, before relaxing and in one cell of its face, in S, Ga at 1.1 Å", "Co₂Si ends, before relaxing and in one cell of its face, in CoSi, Co at 1.1 Å, Co at 1.5 Å, CoSi at 2.4 Å"], "other_endings": [], "bonding": "shortest distance across 2.26 Å (Co–S, the film's atom first); contacts within 1.17 times their covalent radii and 0.7 Å of both atoms' shortest: Co–S 6.0 per nm² at 2.26–2.27 Å", "structure": {"cell_A": [[3.578, 0.0, 0.0], [0.0, 18.594, 0.0], [0.0, 0.0, 50.4]], "symbols": "S Ga Ga S S Ga Ga S S Ga Ga S S Ga Ga S S Ga Ga S S Ga Ga S S Ga Ga S S Ga Ga S S Ga Ga S S Ga Ga S S Ga Ga S S Ga Ga S S Ga Ga S S Ga Ga S S Ga Ga S S Ga Ga S S Ga Ga S S Ga Ga S Co Si Co Co Si Co Co Si Co Co Si Co Co Si Co Co Si Co Co Si Co Co Si Co Co Si Co Co Si Co Co Si Co Co Si Co Co Si Co Co Si Co Co Si Co Co Si Co Co Si Co Co Si Co Co Si Co Co Si Co Co Si Co Co Si Co Co Si Co Co Si Co Co Si Co Co Si Co Co Si Co Co Si Co Co Si Co Co Si Co Co Si Co Co Si Co", "substrate_atoms": 72, "positions_from_the_learned_potential_A": [[0.0, 2.07, 7.52], [1.79, 1.04, 8.6], [1.79, 1.03, 11.04], [0.0, 2.07, 12.12], [1.79, 1.03, 15.27], [0.0, 2.07, 16.34], [0.0, 2.07, 18.78], [1.79, 1.03, 19.85], [0.0, 2.07, 23.0], [1.79, 1.02, 24.03], [1.73, 1.02, 26.43], [3.51, 2.06, 27.45], [1.79, 5.17, 7.52], [3.58, 4.13, 8.6], [0.0, 4.13, 11.04], [1.79, 5.16, 12.12], [0.0, 4.13, 15.27], [1.79, 5.16, 16.34], [1.79, 5.16, 18.78], [0.0, 4.13, 19.85], [1.79, 5.16, 23.0], [3.57, 4.14, 24.06], [3.49, 4.13, 26.49], [1.68, 5.06, 27.69], [0.0, 8.27, 7.52], [1.79, 7.23, 8.6], [1.79, 7.23, 11.04], [3.58, 8.26, 12.12], [1.79, 7.23, 15.27], [3.58, 8.26, 16.34], [3.58, 8.26, 18.78], [1.79, 7.23, 19.85], [3.58, 8.26, 23.0], [1.8, 7.23, 24.12], [1.85, 7.22, 26.67], [0.12, 8.37, 27.74], [1.79, 11.37, 7.52], [3.58, 10.33, 8.6], [0.0, 10.33, 11.04], [1.79, 11.36, 12.12], [3.58, 10.33, 15.27], [1.79, 11.36, 16.34], [1.79, 11.36, 18.78], [3.58, 10.33, 19.85], [1.79, 11.36, 23.0], [0.0, 10.32, 24.03], [0.08, 10.31, 26.43], [1.87, 11.35, 27.46], [0.0, 14.47, 7.52], [1.79, 13.43, 8.6], [1.79, 13.43, 11.04], [3.58, 14.46, 12.12], [1.79, 13.43, 15.27], [3.58, 14.46, 16.34], [3.58, 14.46, 18.78], [1.79, 13.43, 19.85], [3.58, 14.46, 23.0], [1.8, 13.44, 24.06], [1.9, 13.43, 26.49], [0.13, 14.36, 27.69], [1.79, 17.56, 7.52], [3.58, 16.53, 8.6], [0.0, 16.53, 11.04], [1.79, 17.56, 12.12], [0.0, 16.53, 15.27], [1.79, 17.56, 16.34], [1.79, 17.56, 18.78], [0.0, 16.53, 19.85], [1.79, 17.56, 23.0], [3.56, 16.53, 24.13], [3.53, 16.52, 26.67], [1.68, 17.67, 27.74], [2.7, 7.26, 42.88], [2.7, 9.54, 42.72], [0.91, 6.08, 41.9], [0.91, 8.43, 41.57], [2.7, 7.35, 40.65], [2.7, 9.72, 40.37], [0.91, 6.67, 39.51], [0.91, 9.07, 39.2], [2.7, 8.01, 38.37], [2.7, 10.33, 37.97], [0.91, 6.77, 37.17], [0.91, 9.01, 36.87], [2.7, 7.39, 35.96], [2.7, 9.63, 35.65], [0.91, 6.08, 34.86], [0.91, 8.41, 34.45], [2.7, 7.33, 33.64], [2.68, 9.74, 33.31], [0.91, 6.68, 32.49], [0.89, 9.08, 32.13], [2.68, 7.99, 31.28], [2.63, 10.3, 30.88], [0.93, 6.84, 30.24], [0.85, 9.03, 29.8], [2.7, 11.91, 42.88], [2.7, 14.18, 42.72], [0.91, 10.73, 41.9], [0.91, 13.08, 41.57], [2.7, 12.0, 40.65], [2.7, 14.37, 40.37], [0.91, 11.32, 39.51], [0.91, 13.72, 39.2], [2.7, 12.65, 38.37], [2.7, 14.98, 37.97], [0.91, 11.42, 37.17], [0.91, 13.66, 36.87], [2.7, 12.04, 35.96], [2.7, 14.28, 35.65], [0.9, 10.73, 34.85], [0.89, 13.05, 34.44], [2.67, 11.98, 33.6], [2.68, 14.37, 33.32], [0.87, 11.34, 32.43], [0.87, 13.71, 32.12], [2.63, 12.64, 31.18], [2.65, 14.97, 30.95], [0.85, 11.51, 30.12], [0.82, 13.84, 29.77], [2.7, 16.56, 42.88], [2.7, 0.24, 42.72], [0.91, 15.38, 41.9], [0.91, 17.72, 41.57], [2.7, 16.65, 40.65], [2.7, 0.43, 40.37], [0.91, 15.97, 39.51], [0.91, 18.37, 39.2], [2.7, 17.3, 38.37], [2.7, 1.03, 37.97], [0.91, 16.07, 37.17], [0.91, 18.31, 36.87], [2.7, 16.69, 35.96], [2.7, 0.33, 35.65], [0.91, 15.37, 34.87], [0.91, 17.7, 34.45], [2.7, 16.62, 33.64], [2.71, 0.44, 33.31], [0.91, 15.97, 32.49], [0.93, 18.37, 32.14], [2.72, 17.29, 31.28], [2.77, 1.0, 30.88], [0.89, 16.14, 30.24], [0.97, 18.33, 29.8], [2.7, 2.62, 42.88], [2.7, 4.89, 42.72], [0.91, 1.43, 41.9], [0.91, 3.78, 41.57], [2.7, 2.7, 40.65], [2.7, 5.07, 40.37], [0.91, 2.02, 39.51], [0.91, 4.43, 39.2], [2.7, 3.36, 38.37], [2.7, 5.68, 37.97], [0.91, 2.12, 37.17], [0.91, 4.36, 36.87], [2.7, 2.74, 35.96], [2.7, 4.98, 35.65], [0.91, 1.43, 34.85], [0.93, 3.75, 34.44], [2.73, 2.68, 33.6], [2.72, 5.08, 33.32], [0.94, 2.04, 32.43], [0.95, 4.41, 32.12], [2.76, 3.34, 31.18], [2.75, 5.67, 30.95], [0.96, 2.21, 30.12], [0.99, 4.54, 29.77]], "relaxed_positions_A": [[0.0, 2.07, 7.52], [1.79, 1.04, 8.6], [1.79, 1.03, 11.04], [0.0, 2.07, 12.12], [1.79, 1.03, 15.27], [0.0, 2.07, 16.34], [0.0, 2.07, 18.78], [1.79, 1.03, 19.85], [0.0, 2.07, 23.0], [1.78, 1.02, 24.03], [1.74, 1.02, 26.42], [3.52, 2.07, 27.44], [1.79, 5.17, 7.52], [3.58, 4.13, 8.6], [0.0, 4.13, 11.04], [1.79, 5.16, 12.12], [0.0, 4.13, 15.27], [1.79, 5.16, 16.34], [1.79, 5.16, 18.78], [0.0, 4.13, 19.85], [1.79, 5.16, 23.0], [3.57, 4.14, 24.06], [3.51, 4.16, 26.48], [1.71, 5.06, 27.72], [0.0, 8.27, 7.52], [1.79, 7.23, 8.6], [1.79, 7.23, 11.04], [3.58, 8.26, 12.12], [1.79, 7.23, 15.27], [3.58, 8.26, 16.34], [3.58, 8.26, 18.78], [1.79, 7.23, 19.85], [3.58, 8.26, 23.0], [1.8, 7.23, 24.14], [1.83, 7.23, 26.67], [0.1, 8.39, 27.75], [1.79, 11.37, 7.52], [3.58, 10.33, 8.6], [0.0, 10.33, 11.04], [1.79, 11.36, 12.12], [3.58, 10.33, 15.27], [1.79, 11.36, 16.34], [1.79, 11.36, 18.78], [3.58, 10.33, 19.85], [1.79, 11.36, 23.0], [0.01, 10.32, 24.03], [0.06, 10.32, 26.42], [1.85, 11.36, 27.44], [0.0, 14.47, 7.52], [1.79, 13.43, 8.6], [1.79, 13.43, 11.04], [3.58, 14.46, 12.12], [1.79, 13.43, 15.27], [3.58, 14.46, 16.34], [3.58, 14.46, 18.78], [1.79, 13.43, 19.85], [3.58, 14.46, 23.0], [1.79, 13.44, 24.06], [1.86, 13.45, 26.48], [0.09, 14.36, 27.72], [1.79, 17.56, 7.52], [3.58, 16.53, 8.6], [0.0, 16.53, 11.04], [1.79, 17.56, 12.12], [0.0, 16.53, 15.27], [1.79, 17.56, 16.34], [1.79, 17.56, 18.78], [0.0, 16.53, 19.85], [1.79, 17.56, 23.0], [3.57, 16.53, 24.14], [3.54, 16.52, 26.67], [1.7, 17.69, 27.75], [2.7, 7.27, 42.96], [2.7, 9.54, 42.8], [0.91, 6.08, 41.98], [0.91, 8.43, 41.65], [2.7, 7.35, 40.73], [2.7, 9.72, 40.45], [0.91, 6.67, 39.59], [0.91, 9.08, 39.28], [2.7, 8.01, 38.45], [2.7, 10.33, 38.05], [0.91, 6.77, 37.25], [0.91, 9.01, 36.95], [2.7, 7.39, 36.03], [2.7, 9.63, 35.73], [0.91, 6.09, 34.92], [0.9, 8.42, 34.5], [2.69, 7.33, 33.7], [2.67, 9.73, 33.37], [0.9, 6.68, 32.54], [0.88, 9.09, 32.13], [2.67, 7.96, 31.31], [2.61, 10.3, 30.94], [0.92, 6.8, 30.26], [0.87, 9.0, 29.79], [2.7, 11.91, 42.96], [2.7, 14.18, 42.8], [0.91, 10.73, 41.98], [0.91, 13.08, 41.65], [2.7, 12.0, 40.73], [2.7, 14.37, 40.45], [0.91, 11.32, 39.59], [0.91, 13.72, 39.28], [2.7, 12.65, 38.45], [2.7, 14.98, 38.05], [0.91, 11.42, 37.25], [0.91, 13.66, 36.95], [2.7, 12.04, 36.03], [2.7, 14.28, 35.73], [0.9, 10.74, 34.91], [0.89, 13.06, 34.49], [2.67, 11.97, 33.67], [2.67, 14.37, 33.39], [0.87, 11.35, 32.48], [0.87, 13.72, 32.13], [2.62, 12.61, 31.2], [2.66, 14.96, 31.01], [0.84, 11.46, 30.14], [0.87, 13.8, 29.78], [2.7, 16.56, 42.96], [2.7, 0.24, 42.8], [0.91, 15.38, 41.98], [0.91, 17.72, 41.65], [2.7, 16.65, 40.73], [2.7, 0.43, 40.45], [0.91, 15.97, 39.59], [0.91, 18.37, 39.28], [2.7, 17.3, 38.45], [2.7, 1.03, 38.05], [0.91, 16.07, 37.25], [0.91, 18.31, 36.95], [2.7, 16.69, 36.03], [2.7, 0.34, 35.73], [0.91, 15.39, 34.92], [0.92, 17.72, 34.5], [2.7, 16.62, 33.7], [2.72, 0.43, 33.37], [0.91, 15.97, 32.54], [0.94, 18.39, 32.13], [2.72, 17.26, 31.31], [2.78, 1.0, 30.94], [0.9, 16.1, 30.26], [0.94, 18.29, 29.79], [2.7, 2.62, 42.96], [2.7, 4.89, 42.8], [0.91, 1.44, 41.98], [0.91, 3.78, 41.65], [2.7, 2.71, 40.73], [2.7, 5.08, 40.45], [0.91, 2.02, 39.59], [0.91, 4.43, 39.28], [2.7, 3.36, 38.45], [2.7, 5.68, 38.05], [0.91, 2.12, 37.25], [0.91, 4.36, 36.95], [2.7, 2.75, 36.03], [2.7, 4.98, 35.73], [0.91, 1.44, 34.91], [0.93, 3.77, 34.5], [2.72, 2.67, 33.67], [2.72, 5.08, 33.39], [0.95, 2.05, 32.48], [0.95, 4.42, 32.13], [2.77, 3.31, 31.21], [2.73, 5.66, 31.01], [0.98, 2.17, 30.14], [0.94, 4.5, 29.78]], "largest_force_eV_per_A": 0.05}, "notes_on_the_results": {"warnings": ["Co₂Si relaxed to a volume 6% under that of the measured structure from which it started."]}, "run_times": ["structure search with the learned potential PET-MAD and D3 (168 atoms): 218 s on 16 vCPUs (AMD EPYC).", "r²SCAN+rVV10 potentials and edges of a bulk crystal in our DFT code (8 atoms): 5 s on 16 vCPUs (AMD EPYC).", "HSE06 band edges of a bulk crystal in our DFT code (8 atoms): 5 s on 16 vCPUs (AMD EPYC).", "r²SCAN+rVV10 relaxation of a slab in our DFT code, 3 runs (72 to 168 atoms): 60 to 918 s each on 16 vCPUs (AMD EPYC).", "r²SCAN+rVV10 single point of a slab in our DFT code (168 atoms): 299 s on 60 vCPUs (Intel Xeon).", "r²SCAN+rVV10 single point of a slab in our DFT code, 2 runs (72 to 96 atoms): 47 to 158 s each on 16 vCPUs (AMD EPYC, Intel Xeon)."]}